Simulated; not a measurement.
{"formula": "Sr2FeAlO6", "space_group": "P4/mmm", "property": "electric field gradients and quadrupole couplings", "method": {"name": "r²SCAN+U (U = 2.5 eV on Fe)", "program": "dft", "known_error": "In our tests on 74 crystals, none a known magnet or with a U, 83 quadrupole couplings lay typically 10% from the measured ones, but small ones can be far off, and in four salts with nearly degenerate d orbitals Fe's Mössbauer splittings were mostly 1.6 to 3 times too large."}, "notes": ["The gradients are for atoms at rest. Vzz is the tensor's principal value of largest size. A coupling is the size of eQVzz/h, for the isotope's tabulated quadrupole moment Q (Stone, IAEA, INDC(NDS)-0833, 2021). A site's number counts its element's sites in the structure's order.", "The gradients are those of the magnetic state, whose order, uneven filling of the orbitals or slight distortion can give a site a gradient or an asymmetry that the structure's symmetry forbids. Where it makes a site's atoms differ, the largest is given. An NQR line leaves out the hyperfine field of that order, which would split it.", "The remaining notes are on the crystal's structure and ground state.", "r²SCAN+U can choose the wrong magnetic order, or give one to a crystal that really has none."], "caution": "Some of these results are doubtful; see the notes after them.", "structure": {"cell": {"a": 3.811, "c": 7.618}, "sites": [["Sr", "2g", 0, 0, 0.2532], ["Fe", "1c", 0.5, 0.5, 0], ["Al", "1d", 0.5, 0.5, 0.5], ["O", "2e", 0, 0.5, 0.5], ["O", "2f", 0, 0.5, 0], ["O", "2h", 0.5, 0.5, 0.2433]], "relaxed_in": "r²SCAN+U (U = 2.5 eV on Fe)", "starting_structure": "a calculated one, made by putting other elements into a structure from the Materials Project or the Crystallography Open Database and relaxing it with the learned potential PET-OMat"}, "values": {"sites": {"Sr": {"Vzz_1e21_V_per_m2": -0.16, "asymmetry": 0.0, "isotope": "87Sr", "quadrupole_coupling_size_MHz": 1.14, "highest_NQR_line_MHz": 0.191}, "Fe": {"Vzz_1e21_V_per_m2": -3.2, "asymmetry": 0.0}, "Al": {"Vzz_1e21_V_per_m2": 1.81, "asymmetry": 0.0, "Vzz_axis": "along c (towards a neighbouring O)", "isotope": "27Al", "quadrupole_coupling_size_MHz": 6.42, "highest_NQR_line_MHz": 1.92}, "O1": {"Vzz_1e21_V_per_m2": -2.55, "asymmetry": 0.47, "isotope": "17O", "quadrupole_coupling_size_MHz": 1.58, "highest_NQR_line_MHz": 0.455}, "O2": {"Vzz_1e21_V_per_m2": 14.2, "asymmetry": 0.0, "isotope": "17O", "quadrupole_coupling_size_MHz": 8.78, "highest_NQR_line_MHz": 2.63}, "O3": {"Vzz_1e21_V_per_m2": 9.02, "asymmetry": 0.0, "isotope": "17O", "quadrupole_coupling_size_MHz": 5.59, "highest_NQR_line_MHz": 1.68}}}, "ground_state": {"method": "r²SCAN+U", "program": "dft", "energy_above_hull_meV_per_atom": 42, "magnetic_order": "ferromagnetic"}, "notes_on_the_results": {"notes": ["By Löwdin's projections, Al's p orbital along the axis of Vzz holds 0.43 electrons, and the two across it 0.45 each on average. These counts move charge from anions to cations, so they compare only between sites with like neighbours, and to about 0.03 electron. In our tests an imbalance of under 0.2 electron followed the gradient poorly.", "At Sr, Fe, O1, O2 and O3, a coarser mesh of k-points may change the gradient by up to a quarter, or by 0.04 × 10²¹ V/m² where it is small.", "The remaining notes are on the crystal's structure and ground state.", "The electrons with a U may settle in several states, and this is the lowest that a search found in this cell.", "The crystal comes out as a metal with its U, which suits insulators: a U favours moments, and an order of charges or orbitals that would open a gap can be missed."]}, "run_times": {"this_property": ["r²SCAN+U single point with electric field gradients, 2 runs (10 atoms, spin-polarised): 1.8 min (1,690 k-points) and 3.9 min (3,584 k-points) on 16 vCPUs (AMD EPYC).", "r²SCAN+U single point (10 atoms, 784 k-points, spin-polarised): 56 s on 4 vCPUs (AMD EPYC).", "Together these used 94 vCPU-minutes."]}}